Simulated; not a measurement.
{"formula": "LaSnBi3", "space_group": "Pbcm", "property": "relaxed structure and formation energy", "method": {"name": "r²SCAN+rVV10", "program": "dft"}, "notes": ["The hull is built from a list of measured and predicted phases of these elements, in the same method. Most of those were relaxed by a learned potential and then loosely by DFT, which in a few left the potential's cell as it was.", "Without spin–orbit coupling, which lowers free atoms of Tl, Pb, Bi and Po, the cohesive energy is too high.", "The states at the Fermi level are averaged over about 0.1 eV.", "A label such as Bi1 counts that element's sites, in the structure's order.", "The formation energy is relative to double hcp La, grey Sn and rhombohedral Bi.", "Our list of phases has no other structure of this formula, so none was compared."], "structure": {"cell": {"a": 14.806, "b": 6.42, "c": 6.616}, "sites": [["La", "4d", 0.1756, 0.0029, 0.25], ["Sn", "4c", 0.3871, 0.25, 0], ["Bi", "4c", 0.0005, 0.25, 0], ["Bi", "4d", 0.2306, 0.5049, 0.25], ["Bi", "4d", 0.4056, 0.8063, 0.25]], "relaxed_in": "r²SCAN+rVV10", "before_relaxation": {"source": "a calculated one from the Alexandria database", "space_group": "Pbcm", "cell": {"a": 14.762, "b": 6.477, "c": 6.721}, "sites": [["La", "4d", 0.1773, 0.0051, 0.25], ["Sn", "4c", 0.3846, 0.25, 0], ["Bi", "4c", 0.0001, 0.25, 0], ["Bi", "4d", 0.2243, 0.5083, 0.25], ["Bi", "4d", 0.4091, 0.7841, 0.25]]}}, "values": {"formation_energy_eV_per_atom": -0.454, "energy_above_hull_meV_per_atom": 78, "cohesive_energy_eV_per_atom": 3.52, "band_gap_eV": 0.0, "states_at_fermi_level_per_eV_per_atom": 0.38, "unenhanced_sommerfeld_coefficient_mJ_per_K2_per_mol_of_atoms": 0.89, "density_g_per_cm3": 9.34, "volume_Å3_per_atom": 31.44, "magnetic_order": "none", "formation_energy_with_spin_orbit_eV_per_atom": -0.453, "band_gap_with_spin_orbit_eV": 0.0, "states_at_fermi_level_with_spin_orbit_per_eV_per_atom": 0.4, "dimensions_of_bonding": 3, "is_polar": false, "nearest_neighbours_Å": {"Bi–Bi": 3.21, "Sn–Bi": 3.28, "La–Bi": 3.3}, "neighbours": {"La": "9 Bi at 3.30 to 3.63 Å and 2 Sn at 3.88 Å", "Sn": "6 Bi (2 at 3.28, 2 at 3.31 and 2 at 3.50 Å), 2 Sn at 3.31 Å and 2 La at 3.88 Å", "Bi1": "4 Bi (2 at 3.21 and 2 at 3.31 Å) and 4 La (2 at 3.46 and 2 at 3.49 Å)", "Bi2": "1 Bi at 3.23 Å, 2 Sn at 3.28 Å and 4 La (1 at 3.30, 1 at 3.32 and 2 at 3.41 Å)", "Bi3": "3 Bi (1 at 3.23 and 2 at 3.39 Å), 4 Sn (2 at 3.31 and 2 at 3.50 Å) and 1 La at 3.63 Å"}, "lowest_mixture_of_other_formulas": [{"formula": "LaBi2", "space_group": "C2/m", "share_of_atoms": 0.6, "formation_energy_eV_per_atom": -0.887, "structure_is_from": "our own calculations"}, {"formula": "Bi", "share_of_atoms": 0.2}, {"formula": "Sn", "share_of_atoms": 0.2}], "energy_above_that_mixture_meV_per_atom": 78}, "notes_on_the_results": {"notes": ["DFT reaches this structure both by itself and after a learned potential has taken the relaxation's first steps. No distortion of lower symmetry was looked for, except any that an order of spins or orbitals brings, so the crystal may be unstable against one.", "The values with spin–orbit coupling rest on a further run, with no atom moved. All the others leave it out. The coupling's change in the states at the Fermi level is only rough, above all near a band's edge, since its tetrahedra aren't corrected for the bands' curvature.", "No moments survive from a start with parallel spins."], "on_the_method": {"known_error": "On compounds with a large volume per atom in our tests, it missed measured formation enthalpies by 0.06 eV per atom and volumes by 1.7% on average. Its competing phases and elements may have used any of our builds. Put on one zero, their energies agreed within 0.13 meV per atom in nine of ten, but about one magnetic run in fifty ended in another state."}}, "run_times": {"relaxation_and_ground_state": ["The learned potential PET-MAD, first guess at the structure, which DFT may not use (20 atoms): 10 s on 4 vCPUs (AMD EPYC).", "r²SCAN+rVV10 single point, 2 runs (20 atoms, 18 k-points, spin-polarised): 44 to 45 s each on 4 vCPUs (Intel Xeon).", "r²SCAN+rVV10 single point, 2 runs (20 atoms, 60 k-points, light settings): 12 s and 48 s (spin-polarised) on 16 vCPUs (Intel Xeon).", "r²SCAN+rVV10 relaxation, 5 runs (20 atoms): from 18 s (24 k-points, 5 steps) to 67 s (64 k-points, 8 steps) on 16 vCPUs (Intel Xeon), summing to 3.4 min.", "r²SCAN+rVV10 single point with band energies (20 atoms, 72 k-points, bands at 92 k-points): 27 s on 16 vCPUs (AMD EPYC).", "r²SCAN+rVV10 single point with density of states (20 atoms, 36 k-points, 288-point k-mesh for the density of states): 15 s on 16 vCPUs (AMD EPYC).", "r²SCAN+rVV10+SOC single point with density of states (20 atoms, 36 k-points, 288-point k-mesh for the density of states): 88 s on 16 vCPUs (Intel Xeon).", "Together these used 1.9 vCPU-hours."]}}